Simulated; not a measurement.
{"formula": "La3IrC4", "space_group": "C2/m", "property": "electric field gradients and quadrupole couplings", "method": {"name": "r²SCAN", "program": "dft", "known_error": "These runs use's own PAW data, which differ from the ground state's."}, "notes": ["The gradients are for atoms at rest. Vzz is the tensor's principal value of largest size. A coupling is the size of eQVzz/h, for the isotope's tabulated quadrupole moment Q (Stone, IAEA, INDC(NDS)-0833, 2021). A site's number counts its element's sites in the structure's order.", "Spin–orbit coupling is left out, which can move the gradients at and beside Ir. In our tests it moved some heavy elements' by next to nothing, and Bi's in Bi₂Se₃ by over half."], "caution": "Some of these results are doubtful; see the notes after them.", "values": {"sites": {"La1": {"Vzz_1e21_V_per_m2": 35.1, "asymmetry": 0.09, "isotope": "139La", "quadrupole_coupling_size_MHz": 175, "highest_NQR_line_MHz": 37.4}, "La2": {"Vzz_1e21_V_per_m2": -7.63, "asymmetry": 0.9, "isotope": "139La", "quadrupole_coupling_size_MHz": 38.0, "highest_NQR_line_MHz": 7.43}, "Ir": {"Vzz_1e21_V_per_m2": -59.8, "asymmetry": 0.22, "Vzz_axis": "towards a neighbouring C", "isotope": "191Ir", "quadrupole_coupling_size_MHz": 1179, "highest_NQR_line_MHz": 594}, "C1": {"Vzz_1e21_V_per_m2": -4.15, "asymmetry": 0.14}, "C2": {"Vzz_1e21_V_per_m2": -4.34, "asymmetry": 0.01}}}, "structure": {"cell": {"a": 16.854, "b": 3.888, "c": 4.46, "beta": 98.91}, "sites": [["La", "2a", 0, 0, 0], ["La", "4i", 0.1752, 0, 0.7122], ["Ir", "2d", 0, 0.5, 0.5], ["C", "4i", 0.3301, 0, 0.7749], ["C", "4i", 0.3993, 0, 0.6685]], "relaxed_in": "r²SCAN", "starting_structure": "a guess, made by putting other elements into a known structure and scaling its cell"}, "ground_state": {"method": "r²SCAN", "program": "dft", "energy_above_hull_meV_per_atom": 4, "magnetic_order": "none"}, "notes_on_the_results": {"notes": ["By Löwdin's projections in the DFT code, Ir's d orbitals hold 7.85 electrons, and dxy + dx²−y² − (dxz + dyz)/2 − dz² is +0.58, with z along the axis of Vzz. These counts move charge from anions to cations, so they compare only between sites with like neighbours, and to about 0.03 electron. A positive imbalance makes Vzz more positive, but uneven p orbitals, which aren't counted, often outweigh it.", "The gradient at Ir is less sure than the known error says.", "At La1, La2, C1 and C2, a coarser mesh of k-points may change the gradient by up to a quarter, or by 0.04 × 10²¹ V/m² where it is small.", "Where the asymmetry is near 1, Vzz's sign and axis say little."]}, "run_times": {"this_property": ["r²SCAN single point with electric field gradients (8 atoms, 2,880 k-points): 4.2 min on 4 vCPUs (Intel Xeon).", "r²SCAN single point with electric field gradients on a coarser k-mesh as a check (8 atoms, 1,512 k-points): 60 s on 4 vCPUs (Intel Xeon).", "r²SCAN single point (8 atoms, 675 k-points): 14 s on 16 vCPUs (Intel Xeon).", "Together these used 25 vCPU-minutes."]}}